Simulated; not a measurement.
{"material": "amorphous SiO₂/largely crystalline HfO₂ with an oxide layer of 75% Ho and 25% Ti", "family": "dipole layers between amorphous silica and largely crystalline hafnia", "design": {"dopant": "Ti", "codopant": "Ho", "share": 75}, "added_cations_1e14_per_cm2": {"Ho": 5.44, "Ti": 1.81}, "method": "Learned potentials made this structure. NEP89 quenched the two films, and PET-MAD relaxed them, and then, with every mass set to 25 u, melted the middle of the stack at 5000 K, held it at 3200 K for 4.5 ps, cooled it to 1400 K in 9 ps and then to 100 K, and relaxed it. r²SCAN in our DFT code at 500 eV (PAW, Γ point, dipole correction) then relaxed it for up to 12 steps, towards 0.12 eV/Å. Atoms tagged 0 stayed where the potentials put them, and those tagged 2 moved as one body. The undoped stacks' and crystalline oxides' values were calculated beforehand in our DFT code, with the same PAW files. A threshold shift is the vacuum step of a blank, which is the same stack with a layer of HfO₂, less this stack's. The learned potential is poor for open 4f shells, so it melted Y in place of Ho, and only the DFT relaxation tells the two apart. There Ho is trivalent, with its 4f electrons held in the core, so their levels are left out of the gap.", "check_against_measurements": "This method missed its check: for six elements, differences between mean shifts were 0.32 V off, where 0.25 was allowed and predicting no change gives 0.44. That supports a large change's direction, and not its size. The other quantities are unchecked. No measured shift was compared for Ho. Measured with Ti alone, in other stacks: about +0.25 V for 1 nm of its oxide (Maeng et al., Applied Physics Letters 96, 082905, 2010).", "limits": "There is no silicon channel, gate metal or fixed charge, and the layer was put at the interface by hand. The potentials have no explicit long-range electrostatics. PET-MAD's energies favour large dipoles more than r²SCAN's do, so it probably exaggerates differences between layers. The slab's free faces can set its gap. The melt's height is fixed by an assumed volume for each oxide, which the added thickness mostly repeats.", "note": "This is one small glass. Its step scatters from glass to glass by 0.6 to 1.2 V, depending on the layer, so only the mean of many is a prediction. A state's shares are as our DFT code divides it among the atoms, and another division would give other shares.", "caution": "Some of these results are doubtful; see the notes after them.", "zero_of_the_shifts": "The blank only adds HfO₂ to HfO₂, which should shift nothing, yet its vacuum step lies 0.26 ± 0.05 V from that of the stack with no layer, for an unknown cause. So the zero of these shifts is unsure by about that much, and those from the blank were mostly more negative than the measured ones. This layer's mean shift is negative from the blank and positive from the stack with no layer, so the calculation doesn't show which way it moves a threshold.", "threshold_shift_of_all_cells_V": {"mean": -0.199, "standard_error": 0.074, "cells": 127, "mean_from_the_stack_with_no_layer": 0.061}, "r2SCAN": {"vacuum_step_hafnia_less_silica_eV": -1.683, "slab_gap_eV": 3.013, "highest_filled_state_shares": {"O": 0.95, "Si": 0.04, "Hf": 0.0, "Ho": 0.02, "Ti": 0.0}, "lowest_empty_state_shares": {"O": 0.2, "Si": 0.02, "Hf": 0.01, "Ho": 0.01, "Ti": 0.77}, "threshold_shift_V": 0.266, "largest_force_left_eV_per_angstrom": 0.08, "dopants": {"Ho": {"effective_coordination_number": 5.21, "oxygen_bond_angstrom": 2.241, "share_of_its_oxygens_on_Si": 0.57, "share_of_its_oxygens_on_Hf": 0.6}, "Ti": {"effective_coordination_number": 4.45, "oxygen_bond_angstrom": 1.894, "share_of_its_oxygens_on_Si": 0.36, "share_of_its_oxygens_on_Hf": 0.73}}, "Si_O_Si_bridges": 38, "oxygens_on_one_Si": 20, "O_O_bonds": 0}, "structure_from_the_learned_potentials": {"cell_angstrom": [10.5, 10.5, 29.0], "elements": "O O O O O O Si O O O O O Si Si O O Si O O Si O O Si Si O O O Si O Si Si O O O O O Si O O O Si O O Si Si Si O Si Si Si Si Si O O Si Si O O O O O Si O O Si O O O O O O O Hf O Hf Hf O Hf Hf Hf O Hf O O O O O O O Hf Hf O Hf Hf O O O O Hf O O O Hf O O O O Hf O O O O O Hf O O O Hf Hf Hf O Hf O O O Hf Hf O O O O O O O O O O Hf Hf O O O Hf O O O O O O Ho O Ti O Ho O O Ho Ti O Ho Ho O O Ho O", "tags": "110111010000111101000011111101010110011010100010111110011111100110000001211121212222122121212111212211212112111221112111122221221122122221211122111111111111111111111", "positions_angstrom": [[1.49, 3.5, 11.815], [3.168, 0.465, 13.053], [5.738, 10.232, 6.205], [6.134, 6.95, 15.365], [1.638, 8.115, 11.986], [4.297, 0.892, 10.704], [6.43, 6.566, 7.433], [9.964, 4.405, 13.309], [1.25, 0.537, 7.318], [0.655, 1.933, 5.198], [3.642, 8.702, 6.643], [6.142, 5.999, 8.955], [9.338, 2.574, 16.974], [4.854, 6.384, 9.883], [10.046, 1.353, 9.011], [0.482, 10.41, 14.493], [0.728, 7.141, 7.834], [2.22, 1.762, 9.392], [9.621, 7.134, 5.287], [8.644, 1.46, 8.172], [10.139, 5.967, 7.591], [3.02, 0.403, 5.525], [1.894, 7.326, 13.427], [8.721, 0.856, 12.504], [7.464, 8.84, 10.696], [7.839, 1.513, 11.356], [10.295, 9.252, 10.351], [7.471, 7.527, 14.633], [0.461, 9.756, 5.092], [6.3, 8.432, 11.76], [0.999, 1.764, 8.354], [4.061, 5.134, 10.414], [2.16, 6.698, 7.182], [1.135, 7.354, 9.397], [6.921, 4.076, 11.203], [4.944, 6.432, 6.719], [1.363, 0.512, 5.701], [7.767, 2.556, 9.029], [9.016, 9.793, 12.411], [7.773, 0.113, 7.946], [3.256, 0.493, 9.511], [8.379, 9.39, 5.776], [9.131, 1.058, 16.413], [7.14, 9.61, 6.833], [4.124, 10.233, 6.582], [3.674, 7.267, 7.354], [5.424, 1.702, 13.052], [10.28, 2.947, 6.182], [1.285, 8.581, 10.45], [9.035, 8.681, 11.206], [5.338, 2.64, 14.406], [7.879, 2.973, 10.588], [5.1, 1.942, 15.889], [0.056, 8.493, 7.238], [9.87, 8.713, 5.786], [4.584, 0.548, 12.273], [10.143, 1.796, 12.67], [3.882, 3.42, 14.261], [7.942, 3.168, 17.494], [7.031, 7.699, 13.048], [8.278, 1.06, 14.043], [9.252, 5.818, 6.235], [8.962, 2.128, 6.72], [5.377, 7.276, 11.154], [10.475, 3.356, 12.153], [9.746, 4.379, 5.591], [3.961, 7.389, 8.949], [6.796, 8.162, 7.496], [7.65, 5.815, 6.64], [4.055, 0.388, 8.076], [0.745, 3.134, 7.498], [2.401, 9.673, 9.945], [5.194, 6.668, 22.378], [2.886, 6.096, 13.232], [7.007, 2.435, 19.529], [10.309, 5.333, 15.212], [5.193, 2.784, 23.851], [6.572, 8.275, 19.65], [3.444, 4.08, 23.481], [1.59, 0.573, 18.328], [1.694, 2.785, 23.853], [6.945, 9.331, 23.479], [10.444, 0.301, 22.093], [6.944, 2.83, 21.897], [5.228, 1.621, 20.31], [5.196, 8.036, 23.849], [5.194, 10.476, 23.903], [3.434, 7.112, 18.09], [3.442, 2.829, 21.896], [1.569, 6.008, 18.323], [3.444, 9.33, 23.479], [8.754, 1.642, 20.235], [6.942, 4.08, 23.481], [10.214, 3.074, 19.909], [5.074, 9.428, 20.067], [1.523, 5.11, 16.425], [3.444, 0.302, 22.089], [6.718, 0.941, 18.148], [8.692, 6.666, 22.379], [10.447, 8.081, 21.892], [10.466, 9.975, 18.128], [1.618, 9.654, 20.003], [10.444, 9.328, 23.48], [3.039, 4.534, 18.857], [3.445, 5.553, 22.092], [9.246, 7.136, 11.53], [1.68, 1.952, 20.063], [1.694, 6.666, 22.377], [5.5, 3.893, 19.46], [3.221, 9.825, 18.072], [8.409, 4.147, 19.784], [8.694, 8.035, 23.85], [8.694, 10.477, 23.908], [4.93, 5.586, 18.658], [3.614, 1.892, 18.107], [9.14, 5.459, 16.89], [10.445, 2.828, 21.899], [2.505, 10.365, 14.776], [10.342, 8.539, 19.706], [3.679, 2.849, 19.839], [6.934, 6.225, 18.38], [5.195, 1.417, 22.378], [3.445, 8.079, 21.894], [1.694, 5.226, 23.904], [5.194, 5.226, 23.906], [4.932, 0.382, 17.371], [1.694, 1.416, 22.38], [8.695, 2.786, 23.854], [8.854, 6.855, 20.233], [2.627, 8.331, 14.56], [8.69, 5.226, 23.907], [6.942, 5.552, 22.091], [1.763, 7.016, 20.184], [6.948, 8.081, 21.893], [1.694, 8.035, 23.848], [6.946, 0.304, 22.091], [1.695, 10.476, 23.906], [3.309, 8.526, 19.782], [10.443, 4.08, 23.483], [0.196, 4.86, 19.199], [5.071, 6.867, 20.237], [5.99, 8.917, 17.648], [8.696, 1.418, 22.382], [10.442, 5.553, 22.093], [0.548, 6.853, 14.207], [4.832, 4.978, 16.753], [10.017, 3.172, 15.589], [0.052, 2.351, 18.054], [8.342, 6.103, 14.516], [3.196, 3.401, 16.374], [8.362, 9.164, 19.403], [8.836, 5.692, 18.82], [2.007, 1.197, 16.264], [6.995, 4.93, 16.125], [6.561, 3.683, 14.429], [4.347, 9.938, 15.66], [8.204, 5.486, 12.307], [9.952, 1.292, 14.742], [10.489, 7.263, 18.189], [4.365, 7.845, 16.126], [8.246, 9.797, 17.288], [9.382, 3.65, 10.958], [5.44, 9.67, 12.319], [3.374, 4.335, 12.219], [8.154, 8.695, 15.434]]}, "structure_after_r2SCAN": {"cell_angstrom": [10.5, 10.5, 29.0], "elements": "O O O O O O Si O O O O O Si Si O O Si O O Si O O Si Si O O O Si O Si Si O O O O O Si O O O Si O O Si Si Si O Si Si Si Si Si O O Si Si O O O O O Si O O Si O O O O O O O Hf O Hf Hf O Hf Hf Hf O Hf O O O O O O O Hf Hf O Hf Hf O O O O Hf O O O Hf O O O O Hf O O O O O Hf O O O Hf Hf Hf O Hf O O O Hf Hf O O O O O O O O O O Hf Hf O O O Hf O O O O O O Ho O Ti O Ho O O Ho Ti O Ho Ho O O Ho O", "tags": "110111010000111101000011111101010110011010100010111110011111100110000001211121212222122121212111212211212112111221112111122221221122122221211122111111111111111111111", "positions_angstrom": [[1.402, 3.438, 11.724], [3.065, 0.372, 12.959], [5.738, 10.232, 6.205], [5.973, 6.95, 15.191], [1.477, 8.189, 11.96], [4.282, 0.855, 10.671], [6.43, 6.566, 7.433], [9.892, 4.42, 13.182], [1.25, 0.537, 7.318], [0.655, 1.933, 5.198], [3.642, 8.702, 6.643], [6.142, 5.999, 8.955], [9.097, 2.561, 16.816], [4.825, 6.338, 9.859], [10.041, 1.369, 9.017], [0.319, 10.351, 14.34], [0.728, 7.141, 7.834], [2.218, 1.764, 9.386], [9.621, 7.134, 5.287], [8.644, 1.46, 8.172], [10.139, 5.967, 7.591], [3.02, 0.403, 5.525], [1.711, 7.329, 13.355], [8.605, 0.842, 12.365], [7.351, 8.82, 10.558], [7.703, 1.543, 11.264], [10.214, 9.257, 10.187], [7.357, 7.493, 14.527], [0.461, 9.756, 5.092], [6.241, 8.402, 11.674], [0.999, 1.764, 8.354], [4.008, 5.083, 10.34], [2.16, 6.698, 7.182], [1.125, 7.331, 9.399], [6.854, 4.127, 11.136], [4.944, 6.432, 6.719], [1.363, 0.512, 5.701], [7.724, 2.574, 8.954], [8.926, 9.794, 12.224], [7.773, 0.113, 7.946], [3.232, 0.481, 9.488], [8.379, 9.39, 5.776], [8.915, 1.035, 16.278], [7.14, 9.61, 6.833], [4.124, 10.233, 6.582], [3.674, 7.267, 7.354], [5.32, 1.627, 13.044], [10.28, 2.947, 6.182], [1.204, 8.609, 10.396], [8.942, 8.681, 11.024], [5.173, 2.618, 14.338], [7.778, 3.006, 10.505], [4.891, 1.952, 15.824], [0.056, 8.493, 7.238], [9.87, 8.713, 5.786], [4.508, 0.482, 12.234], [10.008, 1.795, 12.58], [3.718, 3.395, 14.145], [7.689, 3.138, 17.331], [7.05, 7.699, 12.926], [8.134, 0.987, 13.902], [9.252, 5.818, 6.235], [8.962, 2.128, 6.72], [5.321, 7.199, 11.159], [10.38, 3.34, 12.05], [9.746, 4.379, 5.591], [3.961, 7.389, 8.949], [6.796, 8.162, 7.496], [7.65, 5.815, 6.64], [4.055, 0.388, 8.076], [0.745, 3.134, 7.498], [2.351, 9.674, 9.91], [4.962, 6.689, 22.222], [2.679, 6.089, 13.101], [6.791, 2.434, 19.355], [10.141, 5.3, 15.096], [4.962, 2.805, 23.695], [6.362, 8.264, 19.494], [3.212, 4.101, 23.325], [1.363, 0.568, 18.179], [1.462, 2.806, 23.697], [6.713, 9.352, 23.322], [10.212, 0.322, 21.936], [6.712, 2.851, 21.74], [5.002, 1.626, 20.147], [4.965, 8.057, 23.693], [4.962, 10.497, 23.747], [3.226, 7.113, 17.929], [3.21, 2.85, 21.74], [1.368, 5.994, 18.18], [3.212, 9.352, 23.322], [8.522, 1.651, 20.087], [6.71, 4.101, 23.325], [10.0, 3.067, 19.753], [4.86, 9.435, 19.882], [1.336, 5.064, 16.299], [3.212, 0.323, 21.933], [6.522, 0.904, 18.014], [8.46, 6.687, 22.223], [10.216, 8.102, 21.736], [10.248, 9.951, 17.972], [1.398, 9.661, 19.852], [10.212, 9.349, 23.324], [2.841, 4.535, 18.702], [3.213, 5.574, 21.936], [9.176, 7.134, 11.321], [1.452, 1.95, 19.914], [1.462, 6.687, 22.22], [5.283, 3.886, 19.292], [2.993, 9.812, 17.918], [8.202, 4.14, 19.598], [8.463, 8.056, 23.694], [8.462, 10.498, 23.752], [4.728, 5.583, 18.501], [3.37, 1.886, 17.965], [8.948, 5.399, 16.781], [10.213, 2.849, 21.743], [2.336, 10.324, 14.666], [10.127, 8.527, 19.548], [3.46, 2.852, 19.686], [6.727, 6.215, 18.227], [4.963, 1.438, 22.222], [3.213, 8.1, 21.738], [1.462, 5.247, 23.748], [4.962, 5.247, 23.749], [4.718, 0.379, 17.274], [1.462, 1.437, 22.224], [8.464, 2.807, 23.698], [8.632, 6.868, 20.087], [2.471, 8.287, 14.51], [8.458, 5.247, 23.751], [6.711, 5.573, 21.935], [1.537, 7.027, 20.025], [6.716, 8.102, 21.737], [1.462, 8.056, 23.692], [6.715, 0.325, 21.935], [1.463, 10.497, 23.75], [3.092, 8.524, 19.623], [10.211, 4.101, 23.327], [0.015, 4.855, 19.095], [4.839, 6.876, 20.081], [5.79, 8.88, 17.496], [8.464, 1.439, 22.226], [10.21, 5.574, 21.937], [0.361, 6.857, 14.125], [4.635, 4.985, 16.598], [9.787, 3.147, 15.44], [-0.189, 2.338, 17.9], [8.186, 6.043, 14.412], [3.016, 3.402, 16.251], [8.145, 9.166, 19.263], [8.647, 5.693, 18.666], [1.791, 1.2, 16.102], [6.798, 4.936, 15.998], [6.396, 3.648, 14.371], [4.174, 9.941, 15.558], [8.171, 5.518, 12.173], [9.79, 1.227, 14.633], [10.265, 7.234, 18.04], [4.234, 7.855, 16.018], [8.037, 9.796, 17.168], [9.296, 3.652, 10.864], [5.374, 9.611, 12.285], [3.233, 4.35, 12.131], [8.044, 8.628, 15.371]]}, "notes_on_the_results": {"known_limit": "Where our DFT code holds a lanthanide's 4f shell in the core, it uses pslibrary's PAW files with an added f projector. That projector was set by agreement with VASP, so a repeat in VASP isn't wholly independent. "}, "run_times": ["melt and quench of 2 cells with the learned potential PET-MAD, 64 runs (165 atoms): 2,099 to 6,058 s each on 4 vCPUs (AMD EPYC, Intel Xeon).", "r²SCAN relaxation in our DFT code, 128 runs (165 atoms): 140 to 911 s each on 16 vCPUs (AMD EPYC, Intel Xeon).", "HSE06 single point in our DFT code, 4 runs (165 atoms): 481 to 736 s each on 16 vCPUs (AMD EPYC)."]}